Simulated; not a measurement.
{"formula": "Na4CuO3", "space_group": "Cc", "property": "magnetic ordering temperature, exchange couplings and magnons", "method": {"name": "r²SCAN+U (U = 3 eV on Cu) fit to collinear orders' energies, with a classical Monte Carlo", "program": "The DFT code and UppASD 6.0.2", "known_error": "Our tests had too few crystals with such spins to give its error."}, "notes": ["These values belong to the calculated collinear order, which may well not be the real one, and another order would have others.", "The couplings are from the energies of collinear orders, with the relaxed crystal held. 15 runs were made, in cells of up to 32 atoms. The k-meshes have 24 to 48 points.", "Without a U, this fit gave KCuF₃ five times its measured temperature, so with spins on Cu its temperatures may be far too high.", "The model leaves out anisotropy, which can hold a collinear order against a small gain.", "The Curie–Weiss temperature is much rougher than an ordering temperature, and can have the wrong sign where couplings compete.", "A coupling's neighbours are the number of such pairs that an atom of its first site has, on average.", "With the same couplings, quantum spins S would have mean-field and Curie–Weiss temperatures (S + 1)/S times as large as these classical ones.", "With a U the couplings and magnons may still be too strong. Classical spins order too low, which can hide that in the temperature.", "The remaining notes are on the crystal's structure and ground state.", "In our tests on ten oxides and oxychlorides of divalent Cu, the gap in r²SCAN with a U missed measured ones by 0.4 eV on average, and was from 1.0 too narrow to 0.4 too wide.", "r²SCAN+U can choose the wrong magnetic order, or give one to a crystal that really has none."], "caution": "Some of these results are doubtful; see the notes after them.", "structure": {"cell": {"a": 11.065, "b": 5.687, "c": 8.028, "beta": 114.05}, "sites": [["Na", "4a", 0, 0.1555, 0], ["Na", "4a", 0.0978, 0.2831, 0.7209], ["Na", "4a", 0.1747, 0.1682, 0.404], ["Na", "4a", 0.4032, 0.1508, 0.8115], ["Cu", "4a", 0.2695, 0.3569, 0.1218], ["O", "4a", 0.1025, 0.4924, 0.98], ["O", "4a", 0.2203, 0.0517, 0.1627], ["O", "4a", 0.4355, 0.4942, 0.2089]], "relaxed_in": "r²SCAN+U (U = 3 eV on Cu)", "starting_structure": "a calculated one from the Materials Project"}, "values": {"curie_temperature_K": null, "mean_field_temperature_K": null, "curie_weiss_temperature_K": 2.6, "model_keeps_the_order": false, "magnon_bandwidth_meV": null, "mean_spins_with_what_they_induce_μB": {"Cu": 1.0}, "chief_couplings": [{"pair": "Cu–Cu", "distance_Å": 4.33, "neighbours": 2, "J_meV": -0.14}, {"pair": "Cu–Cu", "distance_Å": 5.49, "neighbours": 2, "J_meV": 0.03}, {"pair": "Cu–Cu", "distance_Å": 5.69, "neighbours": 2, "J_meV": 0.28}, {"pair": "Cu–Cu", "distance_Å": 5.71, "neighbours": 2, "J_meV": 0.17}, {"pair": "Cu–Cu", "distance_Å": 6.22, "neighbours": 2, "J_meV": -0.04}, {"pair": "Cu–Cu", "distance_Å": 6.22, "neighbours": 2, "J_meV": 0.03}, {"pair": "Cu–Cu", "distance_Å": 6.97, "neighbours": 2, "J_meV": 0.0}]}, "ground_state": {"method": "r²SCAN+U", "program": "dft", "energy_above_hull_meV_per_atom": 28, "magnetic_order": "ferromagnetic", "kind_of_order_is_decided_in_this_method": false}, "notes_on_the_results": {"notes": ["They are fitted to E = −Σ J e·e over pairs of unit vectors, so a positive J favours parallel spins. There are 7 couplings, out to 7.0 Å, which take in those of longer bonds. The fit misses the energies by 0.00 meV per spin, where those energies span 0.93 meV per spin.", "All of one atom's couplings add up to: Cu +0.66 meV.", "Cooled in UppASD, the model ends in a spiral or canted state, 0.01 meV per spin below this order. That gain is 2.1% of the cooled state's energy. In that state the Cu–Cu pairs at 4.33 Å that are parallel in this order have a mean cosine of −0.09, and the Cu–Cu pairs at 6.22 Å that are parallel in this order have a mean cosine of −0.96.", "In a classical Monte Carlo (UppASD) the cooled state orders at 0.62 K, against 2.6 K in mean field. Since that state isn't the collinear order that was calculated, neither of its temperatures is given as a value. In one direction its order has next to no stiffness, since its layers or chains are hardly coupled or since couplings cancel, and a lone layer or chain of such spins never quite orders. So the Monte Carlo's figure is only an estimate: the temperature at which the order spreads across the finite sample that was simulated, or across one of its layers. Whether and where the real crystal orders would depend on its anisotropy and on quantum fluctuations, which are left out.", "The remaining notes are on the crystal's structure and ground state.", "The magnetic order is undecided, since the lowest states are too close to rank with confidence.", "The gap depends on the order: in r²SCAN+U and on the same k-points, another state, with opposed spins and no net moment, has a gap that is 0.06 eV wider."]}, "run_times": {"this_property": ["r²SCAN+U single point, 14 runs (spin-polarised): from 18 s to 38 s (both of those: 32 atoms, 24 k-points) on 16 vCPUs (Intel Xeon), summing to 6.4 min.", "r²SCAN+U single point (16 atoms, 48 k-points, spin-polarised): 39 s on 4 vCPUs (Intel Xeon).", "UppASD, classical Heisenberg Monte Carlo temperature scan with the model's ground state (2 spins and 14 couplings per cell, supercells of some thousands of spins): 42 s on 16 vCPUs (AMD EPYC).", "Together these used 1.9 vCPU-hours."]}}